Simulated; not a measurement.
{"formula": "Sm4Mg7Ge6", "space_group": "C2/m", "property": "plasma frequency and Fermi velocity", "method": {"name": "r²SCAN", "program": "Our DFT code and BoltzTraP2 26.3.1", "known_error": "In our tests on 28 metals, its plasma frequencies missed the measured ones by 13% in the median and were mostly too high, most of all in the magnets Fe and FeSn, at 1.7 and 2.6 times the measured."}, "notes": ["BoltzTraP2 interpolated the bands from 448 irreducible k-points. The sums over the Fermi surface are at 300 K, without spin–orbit coupling. The plasma frequency is Drude's, unscreened. All electrons are taken to have one mean free path λ, which isn't calculated. Correlations that make electrons heavier are left out.", "The remaining notes are on the crystal's structure and ground state.", "Sm is calculated as trivalent, with its 4f electrons held in the core, so their moment and levels are left out. Its PAW file is pslibrary's, regenerated with an added f projector that was set by agreement with VASP."], "structure": {"cell": {"a": 16.519, "b": 4.383, "c": 12.414, "beta": 122.29}, "sites": [["Sm", "4i", 0.1305, 0, 0.3399], ["Sm", "4i", 0.233, 0, 0.1133], ["Mg", "2a", 0, 0, 0], ["Mg", "4i", 0.1895, 0, 0.6534], ["Mg", "4i", 0.4373, 0, 0.1023], ["Mg", "4i", 0.4596, 0, 0.3604], ["Ge", "4i", 0.1098, 0, 0.8134], ["Ge", "4i", 0.3511, 0, 0.4775], ["Ge", "4i", 0.3786, 0, 0.8464]], "relaxed_in": "r²SCAN", "starting_structure": "a calculated one from the Materials Project"}, "values": {"plasma_frequency_eV": 2.23, "rms_fermi_velocity_1e5_m_per_s": 3.22, "resistivity_times_mean_free_path_1e-16_ohm_m2": 35.2, "lowest_plasma_frequency_eV": 1.66, "highest_plasma_frequency_eV": 2.75, "resistivity_times_mean_free_path_along_best_axis_1e-16_ohm_m2": 24.7, "resistivity_times_mean_free_path_along_worst_axis_1e-16_ohm_m2": 57.3}, "ground_state": {"method": "r²SCAN", "program": "our DFT code", "energy_above_hull_meV_per_atom": 2, "magnetic_order_without_4f_moments": "none"}, "notes_on_the_results": {"notes": ["The plasma frequency is 2.75 eV along b, 2.15 at 7° from c and 1.66 at 7° from the normal to the bc plane, with a root mean square of 2.23. On their own k-mesh, these sums have 0.41 states per eV and atom at the Fermi level.", "The resistivity times λ is 24.7 × 10⁻¹⁶ Ω m² along b, 36.5 at 12° from c and 57.3 at 12° from the normal to the bc plane, with a harmonic mean of 35.2."]}, "run_times": {"this_property": ["Our DFT code, r²SCAN single point with band energies, 5 runs (17 atoms, 120 k-points): from 22 s (bands at 64 k-points) to 59 s (bands at 320 k-points) on 16 vCPUs (AMD EPYC), summing to 3.4 min.", "BoltzTraP2, band interpolation and Boltzmann transport, 3 runs (17 atoms, 6 bands): from 2 s (64 irreducible k-points) to 3 s (448 irreducible k-points) on 4 vCPUs (AMD EPYC), summing to 8 s.", "Together these used 55 vCPU-minutes."]}}